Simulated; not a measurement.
{"series": "Loss of Ph from BiPhZ2 as a radical, in the gas", "what_changes": "the ligand Z, which stays", "about": "These values are gathered from the members' own records, and the series may have further members that aren't given here. A pair of members is compared in the methods that have both. The methods disagree on it if two put it in opposite orders, each by more than any stated margin, and it's otherwise too close to tell if one is within that margin. Signs are counted likewise. A percentage is null where the mean size is within the margin. Agreement between methods doesn't show that they're right.", "quantities": [{"quantity": "the reaction's enthalpy at 298 K, in kJ/mol", "methods_and_checks": ["Single points, in Gaussian bases, on PBE0-D3(BJ) structures, with shared vibrational and spin–orbit terms. CCSD(T) is in a triple-zeta basis, with MP2's correction to quadruple zeta. A member may never have been made. The check that follows covers only the members that are marked as within it. On 36 measured main-group bond enthalpies (nearly all to H, halogens or alkyls, and none of them to Ga or In), ωB97M-V is off by a mean of 10 kJ/mol (3.1%), and passes the marks that were set beforehand."], "members": [{"member": "BiH2Ph (Z = H)", "ωB97M-V": 240.3, "PBE0-D3(BJ)": 236.1, "r²SCAN-D4": 218.3, "ωB97M(2)": 249.5, "CCSD(T)": 244.7}, {"member": "BiMe2Ph (Z = Me)", "ωB97M-V": 254.9, "PBE0-D3(BJ)": 248.9, "r²SCAN-D4": 231.7, "ωB97M(2)": 264.8, "CCSD(T)": 260.0}, {"member": "BiPh3 (Z = Ph)", "ωB97M-V": 256.4, "PBE0-D3(BJ)": 249.9, "r²SCAN-D4": 230.3, "ωB97M(2)": 267.0, "CCSD(T)": 261.4}, {"member": "BiPhCl2 (Z = Cl)", "ωB97M-V": 243.7, "PBE0-D3(BJ)": 240.2, "r²SCAN-D4": 224.3, "ωB97M(2)": 254.9, "CCSD(T)": 251.3}], "agreement": {"margin": 4.0, "all methods": {"on_each_member's_sign": {"agree": 4, "disagree": 0}, "on_each_pair's_order": {"agree": 4, "disagree": 0, "too_close_to_tell": 2}}, "PBE0-D3(BJ) against ωB97M-V": {"on_each_member's_sign": {"agree": 4, "disagree": 0}, "on_each_pair's_order": {"agree": 4, "disagree": 0, "too_close_to_tell": 2}, "mean_difference": -5.05, "mean_absolute_difference_as_percent_of_the_mean_size": 2.0, "mean_absolute_difference_in_changes_between_members_as_percent_of_their_mean_size": 18.2}, "r²SCAN-D4 against ωB97M-V": {"on_each_member's_sign": {"agree": 4, "disagree": 0}, "on_each_pair's_order": {"agree": 4, "disagree": 0, "too_close_to_tell": 2}, "mean_difference": -22.7, "mean_absolute_difference_as_percent_of_the_mean_size": 9.1, "mean_absolute_difference_in_changes_between_members_as_percent_of_their_mean_size": 35.8}, "ωB97M(2) against ωB97M-V": {"on_each_member's_sign": {"agree": 4, "disagree": 0}, "on_each_pair's_order": {"agree": 4, "disagree": 0, "too_close_to_tell": 2}, "mean_difference": 10.2, "mean_absolute_difference_as_percent_of_the_mean_size": 4.1, "mean_absolute_difference_in_changes_between_members_as_percent_of_their_mean_size": 11.3}, "CCSD(T) against ωB97M-V": {"on_each_member's_sign": {"agree": 4, "disagree": 0}, "on_each_pair's_order": {"agree": 4, "disagree": 0, "too_close_to_tell": 2}, "mean_difference": 5.52, "mean_absolute_difference_as_percent_of_the_mean_size": 2.2, "mean_absolute_difference_in_changes_between_members_as_percent_of_their_mean_size": 16.3}}}, {"quantity": "the length of the bond that breaks, in Å", "methods_and_checks": ["Relaxed in PBE0-D3(BJ), in the DFT code. On 33 measured gas-phase bond lengths, PBE0-D3(BJ) is off by a mean of 0.009 Å (0.5%), and passes the marks that were set beforehand."], "members": [{"member": "BiH2Ph (Z = H)", "PBE0-D3(BJ)": 2.238}, {"member": "BiMe2Ph (Z = Me)", "PBE0-D3(BJ)": 2.242}, {"member": "BiPh3 (Z = Ph)", "PBE0-D3(BJ)": 2.24}, {"member": "BiPhCl2 (Z = Cl)", "PBE0-D3(BJ)": 2.223}]}]}